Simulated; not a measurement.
{"formula": "Ba3Ca2Au4", "space_group": "C2/m", "property": "Mössbauer parameters", "of": {"nucleus": "197Au"}, "method": {"name": "r²SCAN", "program": "dft", "known_error": "Those of linear gold(I) were 11 to 38% too small, and those of square-planar gold(III) up to 1.9 mm/s off, most of all where the measured one is near zero."}, "notes": ["Spin–orbit coupling is left out, which can move the gradients at and beside Au. In our tests it moved some heavy elements' by next to nothing, and Bi's in Bi₂Se₃ by over half.", "The line was fitted to shifts from −1.47 to +2.45 mm/s, so one outside that range may be further off."], "values": {"sites": {"Au1": {"isomer_shift_mm_per_s": null, "quadrupole_splitting_mm_per_s": -1.93, "Vzz_1e21_V_per_m2": -18.0, "asymmetry": 0.3, "Vzz_axis": "at 51° to its shortest bond (to Ca)"}, "Au2": {"isomer_shift_mm_per_s": null, "quadrupole_splitting_mm_per_s": 1.58, "Vzz_1e21_V_per_m2": 14.1, "asymmetry": 0.57, "Vzz_axis": "at 60° to its shortest bond (to Ca)"}}}, "structure": {"cell": {"a": 13.944, "b": 4.555, "c": 10.339, "beta": 115.78}, "sites": [["Ba", "2a", 0, 0, 0], ["Ba", "4i", 0.3832, 0, 0.283], ["Ca", "4i", 0.3179, 0, 0.6498], ["Au", "4i", 0.0833, 0, 0.44], ["Au", "4i", 0.2929, 0, 0.9282]], "relaxed_in": "r²SCAN", "starting_structure": "a calculated one from the Alexandria database"}, "ground_state": {"method": "r²SCAN", "program": "dft", "energy_above_hull_meV_per_atom": 74, "magnetic_order": "none"}, "notes_on_the_results": {"notes": ["The parameters are for atoms at rest. Velocities are for the γ ray of 77.3 keV. The splitting has the sign of eQVzz, for the ground level's tabulated quadrupole moment Q of +547 mb (Stone, IAEA, INDC(NDS)-0833, 2021). A site's number counts its element's sites in the structure's order.", "At Au1 the isomer shift comes out as +6.85 mm/s.", "At Au2 the isomer shift comes out as +7.25 mm/s.", "By Löwdin's projections in the DFT code, Au1's d orbitals hold 9.69 electrons, and dxy + dx²−y² − (dxz + dyz)/2 − dz² is 0.00, with z along the axis of Vzz; Au2's d orbitals hold 9.73 electrons, and dxy + dx²−y² − (dxz + dyz)/2 − dz² is +0.01, with z along the axis of Vzz. These counts move charge from anions to cations, so they compare only between sites with like neighbours, and to about 0.03 electron. A positive imbalance makes Vzz more positive, but uneven p orbitals, which aren't counted, often outweigh it.", "The isomer shift is against a source in Pt, from the density at the nucleus by a straight line that is fitted to the measured shifts of 12 sites. It misses those by nearly a fifth of their range, so the shift isn't given as a value."]}, "run_times": {"this_property": ["r²SCAN single point with electric field gradients (9 atoms, 1,470 k-points): 2.0 min on 16 vCPUs (Intel Xeon).", "r²SCAN single point with electric field gradients on a coarser k-mesh as a check (9 atoms, 735 k-points): 2.9 min on 4 vCPUs (Intel Xeon).", "r²SCAN single point (9 atoms, 300 k-points): 21 s on 16 vCPUs (AMD EPYC).", "Together these used 49 vCPU-minutes."]}}